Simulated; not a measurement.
{"formula": "Sr3W2O9", "space_group": "C2/c", "property": "point defect", "of": {"defect": "V on W's site"}, "method": {"name": "HSE06 supercell at one k-point, with the atoms held where r²SCAN left them after a search in PBEsol, and corrected for its size", "program": "VASP 6.6.1, with our DFT code for the band gap and the permittivities, and pydefect 0.10.1 for the correction", "known_error": "Twelve levels of V to Ni in five semiconductors, none an oxide or halide, lay 0.2 eV too near the valence band on average and up to 0.75."}, "notes": ["Charges from +3 to −2 were calculated, in a supercell of 84 atoms whose images lie 9.7 Å apart. There, at one mean-value k-point, away from Γ, VASP relaxed 24 defect structures with PBEsol, and then, with r²SCAN, the best at each charge that the defect held. A relaxation stops, often at its first step in the second functional, once it is predicted to gain under 4 meV more in the first or 8 meV in the second, and that gain is counted. One that runs out of steps may have up to 50 meV left. The size correction (after Kumagai and Oba) uses a static permittivity of 20 to 72 by axis.", "Where V has a partly filled d or f shell, its levels are less sure, since its structures and spins are r²SCAN's, and a hybrid too can misplace such a shell.", "This V has no valence electron left to give once the defect's charge is −1, so at +1 the further holes are on the host's atoms, some of which may have formed a new bond. Only the nearest neighbours are listed, so longer bonds may be left out.", "In such a compound of W, HSE06's gap may be too wide as well as too narrow, and the levels' depths err with it.", "The remaining notes are on the crystal's structure and ground state.", "The measured crystal that matches it was made under high pressure, and may be only metastable at normal pressure.", "In a wide-gap oxide of Ti, V, Nb, Ta, Mo or W, the gap in r²SCAN is typically 0 to 15% below the measured edge of absorption, by our tests."], "caution": "Some of these results are doubtful; see the notes after them.", "structure": {"cell": {"a": 9.666, "b": 5.585, "c": 13.778, "beta": 103.15}, "sites": [["Sr", "4e", 0, 0.2405, 0.25], ["Sr", "8f", 0.1036, 0.2517, 0.5629], ["W", "8f", 0.1988, 0.259, 0.844], ["O", "4e", 0, 0.7472, 0.25], ["O", "8f", 0.1163, 0.2061, 0.0906], ["O", "8f", 0.1202, 0.4829, 0.9124], ["O", "8f", 0.158, 0.0075, 0.4061], ["O", "8f", 0.2441, 0.4295, 0.2614]], "relaxed_in": "r²SCAN", "starting_structure": "a measured one from the Crystallography Open Database"}, "values": {"host_band_gap_eV": 4.3, "stable_charges": [2, 1, -1, -2], "transition_levels": [{"charges": "+2/+1", "above_valence_band_eV": 0.71, "below_conduction_band_eV": 3.59}, {"charges": "+1/-1", "above_valence_band_eV": 1.33, "below_conduction_band_eV": 2.97}, {"charges": "-1/-2", "above_valence_band_eV": 3.33, "below_conduction_band_eV": 0.96}]}, "ground_state": {"method": "r²SCAN", "program": "our DFT code", "energy_above_hull_meV_per_atom": 17, "magnetic_order": "none"}, "notes_on_the_results": {"notes": ["VASP then ran HSE06 on six of the defect's structures and on the perfect cell, with the atoms held. Those are the states that were stable in r²SCAN or might become so, and the hybrid hasn't tested any other charge. The valence-band top is the perfect cell's highest level, moved by r²SCAN's step from its k-point to the true top, and the gap of 4.3 eV is HSE06's by our DFT code. These values leave out spin–orbit coupling, which narrows the ground state's gap by 0.07 eV.", "As the Fermi level rises through the gap, the defect's charge goes from +2 to +1, then −1, then −2. (+2/+1) lies 0.71 eV above the valence-band top and 3.59 eV below the conduction-band bottom. (+1/−1) lies 1.33 eV above the valence-band top and 2.97 eV below the conduction-band bottom. It takes more than one electron at once (negative U), and there the charge 0 lies 0.14 eV higher. (−1/−2) lies 3.33 eV above the valence-band top and 0.96 eV below the conduction-band bottom.", "Counting from the valence-band top, the study from r²SCAN's energies, in the same gap, has (+3/+2) at 0.66 eV; (+2/+1) at 0.96 eV; (+1/−1) at 1.19 eV; (−1/−2) at 3.71 eV.", "At a charge of −1, it has 6 O at 1.71 to 2.34 Å, where W had 6 O at 1.80 to 2.18 Å. At a charge of −2, with one unpaired electron and 92% of the atoms' spin on one V, it has 6 O at 1.78 to 2.30 Å, where W had 6 O at 1.80 to 2.18 Å. At a charge of +1, it has 5 O at 1.67 to 1.92 Å, where W had 6 O at 1.80 to 2.18 Å (of which 1 O is now 2.55 Å away), and lies 0.3 Å off the site, and 4 O atoms have moved 0.7 to 0.9 Å off their sites. At a charge of +2, with one unpaired electron and 77% of the atoms' spin on two O, it has 5 O at 1.66 to 1.99 Å, where W had 6 O at 1.80 to 2.18 Å (of which 1 O is now 2.41 Å away), and lies 0.3 Å off the site, and 2 O atoms have moved 0.7 to 0.9 Å off their sites.", "At a charge of +2, HSE06 leaves a force of 2.0 eV/Å, net of any in the perfect cell, on an atom, so that state might gain up to some tenths of an eV by relaxing."]}, "run_times": {"this_property": ["Our DFT code, r²SCAN single point (28 atoms, 30 k-points): 15 s on 4 vCPUs (Intel Xeon 6975P-C).", "Our DFT code, HSE06 single point with band energies (28 atoms, 15 k-points, bands at 5 k-points): 2.0 min on 16 vCPUs (AMD EPYC).", "Our DFT code, r²SCAN single point with band energies (28 atoms, 54 k-points, bands at 4 k-points): 16 s on 4 vCPUs (AMD EPYC 9R45).", "Our DFT code, r²SCAN DFPT Γ-point phonons, permittivity and Born charges with their ground state (28 atoms, 30 k-points, further k-points of its own for the field's response): 6 s on one H100 GPU.", "Our DFT code, r²SCAN DFPT Γ-point phonons with their ground state (28 atoms, 120 k-points): 3.7 min on 16 vCPUs (Intel Xeon).", "pydefect, finite-size charge corrections, 30 runs: 2 to 4 s each on 4 vCPUs, summing to 79 s.", "Its runs, timed or not, include those on the perfect crystal, and the semilocal search for the defect's structures."]}}